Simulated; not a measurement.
{"conductor": "NiSi (MnP type)", "space_group": "Pnma (62)", "shape": "a free-standing (010) film", "atoms_in_the_bare_cut's_repeat": "Ni14Si14", "nominal_thickness_nm_at_r²SCAN's_lattice": 1.17, "series": ["The (010) films of NiSi (MnP type)", "Conductors' bare films of about 1.15 nm in thickness"], "about": "The ballistic conductance counts the channels that are open along the current, with the atoms at rest. It's the most that this perfect periodic structure could pass, with ideal contacts, and isn't a resistivity: a real line conducts far less once it's longer than a mean free path, and roughness can scatter its surface's states most.", "method": "Plane-wave PAW DFT in VASP, in r²SCAN, PBEsol and RPBE, at 450 eV, with the datasets Si and Ni, about 15 Å of vacuum and no dipole correction. The structure is r²SCAN's, and in PBEsol and RPBE it's scaled evenly to that method's own bulk volume, without being relaxed again. The self-consistent run, which gives the work function, has a Gaussian smearing of 0.06 eV, and k-points that span 60 Å or more. In its fixed potential we took the bands and their slopes at 81 k-points in r²SCAN. Our own script then continued each level linearly across its cell of that mesh, found the chemical potential at 300 K, and averaged the number of open channels over the electrons' energies. The bulk's values are calculated likewise, along the same direction. The nominal thickness is that of a layer that holds the conductor's atoms at the bulk's mean volume for an atom. The excess energy is at 0 K, over as much of the bulk crystal as its atoms make. 1 fΩ m² is 10⁻¹⁵ Ω m², and one quantum is 77.5 µS.", "structure_found_by": "It's a flat cut through the crystal. It keeps r²SCAN's bulk lattice along its plane, in the shortest repeat. PBEsol relaxed all its atoms, both as cut and from a shaken start with no symmetry. The shaken one ended no lower, to within 9 meV, so r²SCAN then relaxed the other. Longer repeats and other packings weren't searched, so it needn't be the lowest form, and a real film might reconstruct or break up. r²SCAN's relaxation has 0.1 eV of smearing, and k-points that span 40 Å or more. With those it also tried a start with parallel moments and one with mixed signs. No moment of 0.1 μB stayed that lowers the cell by 3 meV, so the final runs start with no spin.", "tests": "Our sums gave free electrons' exact conductance within 1% in one, two and three dimensions, but they can miscount at a node or a small gap, usually upwards, unless the mesh there is very fine. Several metals' bulk conductances are within about 1% of those that a second code, our DFT code, gave by another method, and CoSi's and CuAl2's within 3%. A finer mesh moved most tested bulks' by at most about 1%. In seven films, of Cu, Ru, Mo, NiAl, MoP, CoSi and NbAs, a cutoff of 600 eV, 5 Å more vacuum, denser k-points or a finer mesh for the bands moved r²SCAN's conductance by at most 1.1%, its excess energy by 0.4% and its work function by 0.03 eV (0.7%). ", "lab_check": "The conductance hasn't been checked against measurements. The work functions missed our check, on 24 clean faces of ten elements, in films of 1.5 nm or more, against Derry, Kern and Worth's recommended values (as arXiv:1902.07811 quotes them). On average r²SCAN's were 0.28 eV (5.9%) off, PBEsol's 0.20 eV (4.2%) and RPBE's 0.41 eV (8.7%), mostly too low, where our mark was 5%. Their changes between faces were 38 to 43% off, against a mark of 35%, though about 89% had the right sign.", "results": {"r²SCAN": {"ballistic_conductance_along": {"[100]": {"in_quanta_of_2e2_over_h_per_nm_of_width": 9.0, "per_area_of_the_cross_section_per_fOhm_m2": 0.597, "the_bulk's_per_fOhm_m2": 0.647, "over_the_bulk's": 0.923, "quanta_with_the_chemical_potential_shifted_by_eV": {"-0.2": 9.39, "-0.1": 9.22, "+0.1": 9.43, "+0.2": 9.13}, "conductivity_over_the_bulk's_if_all_states_had_one_lifetime": 0.659}, "[001]": {"in_quanta_of_2e2_over_h_per_nm_of_width": 6.73, "per_area_of_the_cross_section_per_fOhm_m2": 0.446, "the_bulk's_per_fOhm_m2": 0.502, "over_the_bulk's": 0.888, "quanta_with_the_chemical_potential_shifted_by_eV": {"-0.2": 7.25, "-0.1": 6.66, "+0.1": 6.78, "+0.2": 7.03}, "conductivity_over_the_bulk's_if_all_states_had_one_lifetime": 0.582}}, "density_of_states_at_the_chemical_potential_per_eV_and_atom_of_the_conductor": 0.314, "the_bulk's_density_of_states": 0.248, "work_function_eV": 4.82, "excess_energy_eV_per_atom": 0.256, "excess_energy_per_nominal_surface_J_m2": 2.01}, "PBEsol": {"lengths_scaled_by": 0.9976, "ballistic_conductance_along": {"[100]": {"in_quanta_of_2e2_over_h_per_nm_of_width": 9.02, "per_area_of_the_cross_section_per_fOhm_m2": 0.6, "the_bulk's_per_fOhm_m2": 0.654, "over_the_bulk's": 0.917, "quanta_with_the_chemical_potential_shifted_by_eV": {"-0.2": 9.43, "-0.1": 9.31, "+0.1": 9.41, "+0.2": 9.13}, "conductivity_over_the_bulk's_if_all_states_had_one_lifetime": 0.652}, "[001]": {"in_quanta_of_2e2_over_h_per_nm_of_width": 6.87, "per_area_of_the_cross_section_per_fOhm_m2": 0.457, "the_bulk's_per_fOhm_m2": 0.511, "over_the_bulk's": 0.894, "quanta_with_the_chemical_potential_shifted_by_eV": {"-0.2": 7.38, "-0.1": 6.79, "+0.1": 6.8, "+0.2": 7.09}, "conductivity_over_the_bulk's_if_all_states_had_one_lifetime": 0.591}}, "density_of_states_at_the_chemical_potential_per_eV_and_atom_of_the_conductor": 0.331, "the_bulk's_density_of_states": 0.258, "work_function_eV": 4.83, "excess_energy_eV_per_atom": 0.27, "excess_energy_per_nominal_surface_J_m2": 2.14}, "RPBE": {"lengths_scaled_by": 1.0158, "ballistic_conductance_along": {"[100]": {"in_quanta_of_2e2_over_h_per_nm_of_width": 8.93, "per_area_of_the_cross_section_per_fOhm_m2": 0.583, "the_bulk's_per_fOhm_m2": 0.637, "over_the_bulk's": 0.915, "quanta_with_the_chemical_potential_shifted_by_eV": {"-0.2": 8.86, "-0.1": 9.21, "+0.1": 9.2, "+0.2": 8.76}, "conductivity_over_the_bulk's_if_all_states_had_one_lifetime": 0.632}, "[001]": {"in_quanta_of_2e2_over_h_per_nm_of_width": 6.8, "per_area_of_the_cross_section_per_fOhm_m2": 0.444, "the_bulk's_per_fOhm_m2": 0.49, "over_the_bulk's": 0.907, "quanta_with_the_chemical_potential_shifted_by_eV": {"-0.2": 7.21, "-0.1": 6.75, "+0.1": 7.33, "+0.2": 7.06}, "conductivity_over_the_bulk's_if_all_states_had_one_lifetime": 0.606}}, "density_of_states_at_the_chemical_potential_per_eV_and_atom_of_the_conductor": 0.358, "the_bulk's_density_of_states": 0.276, "work_function_eV": 4.63, "excess_energy_eV_per_atom": 0.214, "excess_energy_per_nominal_surface_J_m2": 1.64}}, "agreement_on_the_conductance_per_area": {"[100]": {"range_across_methods_as_percent_of_their_mean": 3, "it_is": "below the bulk's in every method"}, "[001]": {"range_across_methods_as_percent_of_their_mean": 3, "it_is": "below the bulk's in every method"}}, "inside_the_film": {"about": "In r²SCAN. The shares of the conductance along [100] weigh each state by its projections on the atoms' spheres, which favour d orbitals.", "layers": 7, "spacings_of_the_top_layers_in_the_bulk_and_here_A": [[1.669, 1.566], [1.669, 1.67], [1.669, 1.651]], "percent_of_the_conductance_by_layer_from_the_top": [["Ni2Si2", 18.2], ["Ni2Si2", 13.1], ["Ni2Si2", 12.5], ["Ni2Si2", 12.4], ["Ni2Si2", 12.5], ["Ni2Si2", 13.1], ["Ni2Si2", 18.2]]}, "structure_in_r²SCAN": {"repeat_A": [[5.1166, 0.0, 0.0], [0.0, 5.5713, 0.0]], "currents'_directions": {"[100]": [1.0, 0.0, 0.0], "[001]": [0.0, -1.0, 0.0]}, "atoms_A": [["Si", 3.455, -2.407, 7.574], ["Si", 0.896, -0.378, 7.574], ["Ni", 2.626, 1.053, 7.651], ["Ni", 0.068, -3.839, 7.651], ["Si", 4.187, 0.461, 9.178], ["Si", 1.629, -3.247, 9.178], ["Ni", 5.081, -1.72, 9.178], ["Ni", 2.523, -1.066, 9.178], ["Si", 3.475, -2.331, 10.829], ["Si", 0.916, -0.455, 10.829], ["Ni", 2.601, 1.051, 10.868], ["Ni", 0.042, -3.837, 10.868], ["Si", 4.205, 0.44, 12.5], ["Si", 1.647, -3.226, 12.5], ["Ni", 5.068, -1.731, 12.5], ["Ni", 2.51, -1.055, 12.5], ["Si", 3.475, -2.331, 14.171], ["Si", 0.916, -0.455, 14.171], ["Ni", 2.601, 1.051, 14.132], ["Ni", 0.042, -3.837, 14.132], ["Si", 4.187, 0.461, 15.822], ["Si", 1.629, -3.247, 15.822], ["Ni", 5.081, -1.72, 15.822], ["Ni", 2.523, -1.066, 15.822], ["Si", 3.455, -2.407, 17.426], ["Si", 0.896, -0.378, 17.426], ["Ni", 2.626, 1.053, 17.349], ["Ni", 0.068, -3.839, 17.349]]}, "run_times": ["r²SCAN relaxation of a bulk crystal, in VASP, 2 runs (8 atoms): 88 to 351 s each on 16 vCPUs (AMD EPYC).", "r²SCAN bands of a bulk crystal, in VASP (8 atoms): 718 s on 32 vCPUs (AMD EPYC).", "PBEsol relaxation of a bulk crystal, in VASP, which ended unfinished (8 atoms): 273 s on 16 vCPUs (AMD EPYC).", "PBEsol relaxation of a bulk crystal, in VASP (8 atoms): 122 s on 16 vCPUs (AMD EPYC).", "PBEsol bands of a bulk crystal, in VASP (8 atoms): 364 s on 32 vCPUs (AMD EPYC).", "RPBE relaxation of a bulk crystal, in VASP, which ended unfinished (8 atoms): 314 s on 16 vCPUs (AMD EPYC).", "RPBE relaxation of a bulk crystal, in VASP (8 atoms): 87 s on 16 vCPUs (AMD EPYC).", "RPBE bands of a bulk crystal, in VASP (8 atoms): 421 s on 32 vCPUs (AMD EPYC).", "PBEsol relaxation of a film, in VASP, 2 runs (28 atoms): 780 to 1,050 s each on 32 vCPUs (AMD EPYC).", "r²SCAN relaxation of a film, in VASP (28 atoms): 630 s on 32 vCPUs (AMD EPYC).", "r²SCAN single point of a film, in VASP, 2 runs (28 atoms): 1,008 to 1,360 s each on 32 vCPUs (AMD EPYC).", "r²SCAN bands of a film, in VASP (28 atoms): 1,847 s on 32 vCPUs (Intel Xeon).", "r²SCAN single point of a bulk crystal, in VASP (8 atoms): 231 s on 16 vCPUs (AMD EPYC).", "PBEsol bands of a film, in VASP (28 atoms): 758 s on 32 vCPUs (Intel Xeon).", "PBEsol single point of a bulk crystal, in VASP (8 atoms): 307 s on 16 vCPUs (AMD EPYC).", "RPBE bands of a film, in VASP (28 atoms): 1,092 s on 32 vCPUs (AMD EPYC).", "RPBE single point of a bulk crystal, in VASP (8 atoms): 152 s on 16 vCPUs (AMD EPYC)."]}